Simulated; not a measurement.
{"formula": "YbSe", "space_group": "Fm-3m", "property": "the elastic constants, and the bulk, shear and Young's moduli, in a hybrid", "method": {"name": "small strains in a hybrid, starting from the crystal as relaxed in r²SCAN0", "program": "dft", "run_in": "r²SCAN0", "as_run": ["The DFT code strained the relaxed crystal in r²SCAN0. Its stresses aren't corrected for its coarse k-mesh, since r²SCAN may not hold this insulator's state."], "in_general": "The crystal is strained slightly along each independent direction, in the hybrid that relaxed it and its own magnetic order. Each cell's atoms are relaxed on a coarse k-mesh, and r²SCAN's change of stress on a fine one corrects for that, except in a magnetic or correlated insulator, or where a strain nearly closes r²SCAN's gap. The moduli are Hill's means at 0 K. The DFT code relaxes the crystal and each strained cell's atoms, and gives the stresses. Our own scripts combine them and fit the constants."}, "caution": "Some of these results are doubtful; see the notes after them.", "values": {"bulk_modulus_in_GPa": 53, "shear_modulus_in_GPa": 39, "Young's_modulus_in_GPa": 95}, "structure": {"cell": {"a": 5.941}, "sites": [["Yb", "4a", 0, 0, 0], ["Se", "4b", 0.5, 0.5, 0.5]], "relaxed_in": "r²SCAN0", "starting_structure": "a measured one from the Crystallography Open Database"}, "notes_on_the_results": {"notes": ["The DFT code strained the relaxed crystal in r²SCAN0. Its stresses aren't corrected for its coarse k-mesh, since r²SCAN may not hold this insulator's state.", "Elastic constants in GPa (atoms relaxed under strains of about 1%): C₁₁ = 129, C₁₂ = 15.0, C₄₄ = 30.6.", "A polycrystal, by Hill's mean: bulk modulus 53.1 GPa, shear modulus 39.4 GPa, Young's modulus 94.8 GPa, Poisson's ratio 0.20."]}, "run_times": {"this_calculation": ["r²SCAN0 relaxation in a fixed cell for the elastic constants, 3 runs (2 atoms, 1,024 k-points, 1 step): 50 s to 1.7 min each on 16 vCPUs (AMD EPYC), summing to 4.1 min."]}}